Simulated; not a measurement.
{"formula": "Ag2GaAl3", "space_group": "P2_1/m", "property": "plasma frequency and Fermi velocity", "method": {"name": "r²SCAN", "program": "The DFT code and BoltzTraP2 26.3.1", "known_error": "In our tests on 28 metals, its plasma frequencies missed the measured ones by 13% in the median and were mostly too high, most of all in the magnets Fe and FeSn, at 1.7 and 2.6 times the measured."}, "notes": ["BoltzTraP2 interpolated the bands from 1864 irreducible k-points. The sums over the Fermi surface are at 300 K, without spin–orbit coupling. The plasma frequency is Drude's, unscreened. All electrons are taken to have one mean free path λ, which isn't calculated. Correlations that make electrons heavier are left out."], "values": {"plasma_frequency_eV": 5.58, "rms_fermi_velocity_1e5_m_per_s": 9.3, "resistivity_times_mean_free_path_1e-16_ohm_m2": 15.6, "lowest_plasma_frequency_eV": 4.52, "highest_plasma_frequency_eV": 6.72, "resistivity_times_mean_free_path_along_best_axis_1e-16_ohm_m2": 11.1, "resistivity_times_mean_free_path_along_worst_axis_1e-16_ohm_m2": 21.6}, "structure": {"cell": {"a": 6.416, "b": 4.144, "c": 8.145, "beta": 90.94}, "sites": [["Ag", "2e", 0.0408, 0.25, 0.1184], ["Ag", "2e", 0.7522, 0.25, 0.3711], ["Ga", "2e", 0.5996, 0.25, 0.67], ["Al", "2e", 0.1633, 0.25, 0.4312], ["Al", "2e", 0.2378, 0.25, 0.8379], ["Al", "2e", 0.4547, 0.25, 0.1263]], "relaxed_in": "r²SCAN", "starting_structure": "a calculated one from the Alexandria database"}, "ground_state": {"method": "r²SCAN", "program": "dft", "energy_above_hull_meV_per_atom": 96, "magnetic_order": "none"}, "notes_on_the_results": {"notes": ["The plasma frequency is 6.72 eV along b, 5.27 at 19° from a and 4.52 at 19° from the normal to the ab plane, with a root mean square of 5.58. On their own k-mesh, these sums have 0.25 states per eV and atom at the Fermi level.", "The resistivity times λ is 11.1 × 10⁻¹⁶ Ω m² along b, 18.0 at 12° from a and 21.6 at 12° from the normal to the ab plane, with a harmonic mean of 15.6."]}, "run_times": {"this_property": ["r²SCAN single point with band energies, 8 runs (12 atoms, 200 k-points): from 11 s (bands at 95 k-points) to 25 s (bands at 932 k-points) on 16 vCPUs (Intel Xeon), summing to 2.4 min.", "BoltzTraP2, band interpolation and Boltzmann transport, 4 runs (12 atoms): from 6 s (7 bands, 95 irreducible k-points) to 19 s (8 bands, 1,864 irreducible k-points) on 4 vCPUs (AMD EPYC), summing to 43 s.", "Together these used 41 vCPU-minutes."]}}